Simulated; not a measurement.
{"formula": "CuAgGa", "space_group": "C2/m", "property": "optical response and colour of a metal", "method": {"name": "r²SCAN", "program": "dft", "known_error": "In our tests on 21 metals, its reflectance near 633 nm missed the measured one by 4 percentage points in the median, but by 19 to 28 in copper, TiN and AuAl₂, and in an earlier test by 38 in VN."}, "notes": ["The spectrum is that of independent particles, without local fields or spin–orbit coupling. The free electrons' damping isn't calculated, but taken as 0.1 eV. The transitions between bands are smeared by 0.1 eV, and their lifetimes, which would smooth peaks and dips, are left out.", "A reflectance is a flat surface's at normal incidence, and the colour is that of its mirror reflection in daylight. They and ε are means over polarisations. The film is free-standing and has that mean ε, and the sunlight is AM1.5G. The sphere is far smaller than the wavelength, and a value for a range is a mean over photon energy.", "r²SCAN puts the filled d bands of Cu and Ag too high, so any transitions from them begin too low, in a true metal by some tenths of an eV.", "The lowest plasmon is taken as the first energy at which ε₁ rises through zero with an ε₂ under 2, or under 5 if that zero is sharp. The strongest peak of energy loss can lie far higher. Over 8 eV ε₁ often grazes zero, so the plasmon can be many eV wide, and another zero could have counted. Its energy hasn't been tested against measurement."], "values": {"unscreened_plasma_energy_of_free_electrons_eV": 7.26, "least_unscreened_plasma_energy_over_polarisations_eV": 6.57, "polarisation_of_plasmon_and_onset": "in the direction in which the crystal conducts best", "lowest_plasmon_eV": 12.26, "interband_onset_eV": null, "reflectance_percent": {"450 nm": 64, "550 nm": 67, "633 nm": 72, "650 nm": 73}, "permittivity_at_633_nm": {"ε1": -15, "ε2": 16}, "interband_ε2": {"0.5 eV": 58, "0.75 eV": 51, "1 eV": 42, "1.25 eV": 26, "1.5 eV": 19, "2 eV": 15, "3 eV": 10, "5 eV": 5.1}, "plasmonic_quality_−ε1/ε2_at_633_nm": 0.93, "colour_CIELAB": {"L*": 86, "a*": 1, "b*": 3, "C*": 3}, "sunlight_absorbed_by_an_opaque_piece_percent": 25, "daylight_through_a_10_nm_film_percent": 26, "width_of_hyperbolic_range_eV": 0.0, "absorption_of_a_small_sphere_in_water_um2_per_um3": {"400 to 700 nm": 17, "700 to 1350 nm": 3.0}, "mean_interband_ε2_from_800_to_2500_nm": 39}, "structure": {"cell": {"a": 8.681, "b": 2.963, "c": 7.086, "beta": 98.43}, "sites": [["Cu", "4i", 0.1359, 0, 0.4267], ["Ag", "4i", 0.3479, 0, 0.8928], ["Ga", "4i", 0.402, 0, 0.2917]], "relaxed_in": "r²SCAN", "starting_structure": "a calculated one from the Alexandria database"}, "ground_state": {"method": "r²SCAN", "program": "dft", "energy_above_hull_meV_per_atom": 56, "magnetic_order": "none"}, "notes_on_the_results": {"notes": ["The free electrons' plasma energy is 7.26 eV (8.4 at 41° from a, 6.7 at 33° from c and 6.6 along b). The plasmon is given for light polarised in the direction in which the crystal conducts best. With the transitions between bands, the lowest plasmon lies at 12.26 eV, where that polarisation's ε₁ rises through zero and ε₂, with the free electrons' part, is 1.3.", "For light polarised in the direction in which the crystal conducts best, the ε₂ of the transitions between bands is already over 1 at 0.3 eV, the lowest energy that is looked at, so no onset is given. A clear window, in which it stays under 1 just above the plasmon, is looked for only where the plasmon lies under 5 eV.", "At 633 nm, by axis, ε is −21 + 24i along b, −17 + 12i at 49° from a and −8.6 + 14i at 41° from c. Depending on the polarisation, the reflectance runs from 63 to 77%, a contrast of 14 points.", "The absorption of a small sphere of it in water has no strong, clear peak between 0.5 and 5 eV, but rises to 105 μm² per μm³ by 5 eV. The sphere's plasmon needs ε₁ near −3.5 and a small ε₂."]}, "run_times": {"this_property": ["r²SCAN single point with independent-particle optics (6 atoms, 675 k-points, 82 bands, k·p interpolation between the k-points): 1.7 min on 4 vCPUs (Intel Xeon)."]}}